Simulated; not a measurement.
{"film": "amorphous In–Ga–Zn oxide (In:Ga:Zn = 4:1:1)", "defect": "one added H", "series": "Added H atoms in amorphous In–Ga–Zn oxide (In:Ga:Zn = 4:1:1), from site to site", "method": "Plane-wave PAW DFT in our DFT code, at the one k-point (¼, ¼, ¼) and at the film's own fixed lattice. r²SCAN found the structures, with the middle of a smooth cutoff at 330 eV in the searches and then at 540 eV. HSE06, DD-PBE0 and HISS are single points at those structures, at 510 eV. DD-PBE0 has 1/ε∞ = 0.257 of exact exchange, by the film's calculated ε∞, and HISS is a double range-separated hybrid. An even number of electrons was relaxed without spin, and then tested for a lower magnetic state in r²SCAN, but in the hybrids only at saddles with a narrow gap. \"HSE06, relaxed\" is no single point, but has each structure converged again in HSE06. At each charge DFT relaxed starting structures about the site, and for a full shell that stayed there a learned potential proposed more. The lowest form at the site was taken, which needn't be the lowest in the cell. Where hops were searched, it then settled, step by step, into any lower minimum that it reaches with its electrons kept, either over less than 0.2 eV or, if that minimum is no hop away, by a way no higher than its lowest hop. Values are for the settled form unless they say otherwise. H was searched throughout one sphere, of radius 3.5 Å about an O, so its forms lie at different places. At +1 it's a hydroxyl. At −1 it was searched as H⁻ on metal, and separately as a hydroxyl beside two electrons that metals trap within 4.2 Å of the H, and a level takes the lower of those in each method unless it says otherwise. That second search mostly began by drawing two metals together as the O between them made way. It had no learned potential, hops or settling, so how fast its form arises is unknown, and charge 0 wasn't started from it. A hop moves an O or H by over 1.5 Å to another site, or changes what an H is bonded to. It keeps any trapped electrons at every minimum and saddle on its way, and in r²SCAN has a barrier back of at least 0.15 eV. Its barrier is r²SCAN's highest saddle over the start, with no zero-point energy or correction for images. Where it has several, those within 0.1 eV of that one were tested too, and some lower ones, as where its prefactor is large. Its rate adds the waiting time over any of them that lengthens the wait by a quarter or more in some method. An untested one may still be the slowest. A rate is along that one way, and counts no time in any minimum but the start. A hop's end may fall further. A single hop may be undone, so these aren't the activation energies of diffusion. Climbing-image nudged elastic bands (NEBs) ran towards the likeliest neighbouring minima. A saddle was sought at each hump, and any that converged was relaxed down both sides, until saddles, or NEBs with no hump, joined the two ends, or a few rounds had run. The lowest hops found are given, with each sort of end in turn. Rates are from harmonic transition-state theory with quantum modes and no thermal expansion, times Skodje and Truhlar's tunnelling factor for a parabolic barrier. A prefactor is one saddle's rate divided by exp(−barrier/kT), so it includes the zero-point energy, which the barrier leaves out. Every method's rate has r²SCAN's prefactor, in which any other mode within 15 cm⁻¹ of zero counts as 15. The modes are the whole cell's, at the lower cutoff. Structures and charges are r²SCAN's. In, Ga and Zn count as bonded to O within 2.65, 2.35 and 2.5 Å, and to H within 2.45, 2.2 and 2.25. A bond to O is broken or made if it passes that by 0.15 Å on both sides. Coordinates are in Å from the O, the vacant site, the H or the middle of two H.", "film's_making": "The film is modelled by 7 cubic, periodic and stoichiometric cells of 174 atoms, with no surface and no hydrogen of their own. A learned potential cooled each from a melt, at 10 K/ps from 1,900 to 700 K, at no pressure. 1 more of this film's cells was dropped for beginning to crystallise. r²SCAN relaxed the cells to zero pressure, though a cube keeps a shear stress of about 1 GPa, and aged them: it put a vacancy (neutral, and +2) or a proton at each O, or a hydride beside each metal atom, relaxed, undid that and relaxed again, and kept any form that was over 0.04 eV lower with no O–O or metal–metal bond. A wider search can still find lower ones. A sputtered or ALD film isn't made so, and its structure may differ.", "known_errors": "At 34 sites r²SCAN's search was repeated with twice the effort and another seed. Of their 50 lowest barriers, 37 stayed within 0.05 eV. The rest moved by a median of 24%, and three several-fold, mostly as the defect began in another form. At the full cutoff and with opposite finite differences, 12 hops' r²SCAN prefactors moved by 0.08 of a decade (root mean square; 20%), but the harmonic approximation itself wasn't tested. Converged again in cells eight times as large, in r²SCAN at the lower cutoff, 61 barriers moved by 0.10 eV (root mean square; 12% of their mean), and most where the defect rearranges the film widely. Nine more had saddles whose filled level lay over r²SCAN's conduction edge or within 0.3 eV of it, and at least four of those ionised. Even with their electrons kept at the defect, the nine fell by 25% on average (17% in HSE06 at those structures), and two by over 75%. At the same structures, 31 r²SCAN barriers differed in VASP by 0.05 eV (root mean square; 6%). Against the RPA at the same structures, 36 barriers of defects with H were on average 12% lower in r²SCAN, and 7 to 8% in HSE06 and DD-PBE0, while HISS's scattered by 12%. For 24 of bare vacancies, the root mean square difference was 5% in HSE06 and DD-PBE0, 10% in r²SCAN and 14% in HISS. ", "lab_check": "We found no measurement of single hops in a film, or of H⁻'s, so only H⁺'s long-range diffusion was tested. For H⁺ in crystalline In₂O₃, HSE06's diffusivity at 450 °C was 6 times the measured one, within our bar of 30 times, but its activation energy was 44% (0.21 eV) too high, which misses our bar of 25%. In amorphous InGaZnO₄, HSE06's diffusivity (a geometric mean of eight cells) was off from four measured ones by a factor of 12 (from the logarithms' root mean square), within the bar of 30, being about 12 times too low at 100 °C and 19 times too high at 400. Its activation energy was 54% (0.44 eV) over the slope through those four, which misses the bar of 25%, and the other methods' were 46 to 68% over. The search was widened after the first comparison, in which HSE06 had a factor of 14 and 61%. The four are from one study, by way of a later paper's figure, of films rich in H whose ratio we took to be 1:1:1, and don't lie on one line: deuterium's slope up to 200 °C is 0.89 eV, and H's from 300 °C is 1.29. In crystalline ZnO, where we set no bar as measured slopes disagree, HSE06's diffusivity at 300 °C was about 85 times two measured ones, which traps may lower. Models of films' anneals and transistors' drift that were built on like calculations have missed their tests against measurements.", "cell": {"atoms": "In48 Ga12 Zn12 O102", "side_Å": 13.17, "film's_density_g/cm³": 6.37}, "site": "cell 5, site 151, an O that was chosen at random, apart from its cell's others", "charges": [{"charge": "+1", "start": {"hydrogen_is": "a hydroxyl", "hydrogen": [{"nearest_O_Å": 1.018, "next_O_Å": 1.6, "between_those_O_Å": 2.61, "nearest_O's_metals": "In at 2.21 Å (6 O), In at 2.25 Å (6 O), In at 2.30 Å (6 O)", "Bader_charge_e": 0.62}]}, "search": "28 relaxations at neighbouring places, 59 NEBs and 71 saddles", "hops": [{"hop": "the proton moves to another O", "saddles_on_the_way": 2, "at_the_highest": "H turns on its O", "H_moves_Å": [3.54], "film's_change": {"furthest_move": "O by 0.74 Å", "move_over_0.5_Å": "1 O", "bonds_broken": "1 In–O"}, "saddle": {"its_unstable_mode_moves_most": "H", "hydrogen": [{"nearest_O_Å": 0.969, "next_O_Å": 2.24, "between_those_O_Å": 2.96, "nearest_O's_metals": "In at 2.17 Å (6 O), In at 2.30 Å (6 O), In at 2.57 Å (6 O)", "Bader_charge_e": 0.53}], "atoms_within_3.5_Å_of_the_moving_H_xyz": "H 0.00 0.00 0.00; O -0.93 -0.01 0.27; O 1.55 -1.62 0.10; In -0.60 -2.16 -0.46; In 1.49 1.63 -0.97; In -1.09 1.94 1.20; O 2.09 1.31 0.91; Zn 1.70 -0.21 2.04; O -0.18 -1.48 -2.36; O 0.10 1.40 -2.63; O -0.26 3.00 -0.50; O 0.18 0.83 2.94; O 2.59 0.15 -1.98; In -3.35 0.05 -0.60", "imaginary_wavenumber_cm⁻¹": 392}, "end": {"hydrogen_is": "a hydroxyl", "hydrogen": [{"nearest_O_Å": 1.0, "next_O_Å": 1.8, "between_those_O_Å": 2.76, "nearest_O's_metals": "Ga at 2.01 Å (5 O), In at 2.28 Å (5 O), In at 2.38 Å (6 O), In at 2.45 Å (6 O)", "Bader_charge_e": 0.62}]}, "end_over_the_start_eV": {"r²SCAN": 0.48, "HSE06": 0.46, "DD-PBE0": 0.46, "HISS": 0.44, "HSE06, relaxed": 0.45}, "barrier_eV": {"r²SCAN": 0.81, "HSE06": 0.82, "DD-PBE0": 0.82, "HISS": 0.84, "HSE06, relaxed": 0.82}, "barrier's_range_across_methods": {"eV": 0.03, "percent_of_their_mean": 3}, "zero-point_change_eV": -0.03, "rates": {"100 °C": {"prefactor_THz": 33.0, "log10_of_the_rate_per_second": {"r²SCAN": 2.6, "HSE06": 2.4, "DD-PBE0": 2.4, "HISS": 2.2, "HSE06, relaxed": 2.4}, "range_in_decades": 0.4, "H's_rate_over_D's": 1.2}, "250 °C": {"prefactor_THz": 35.0, "log10_of_the_rate_per_second": {"r²SCAN": 5.8, "HSE06": 5.6, "DD-PBE0": 5.6, "HISS": 5.5, "HSE06, relaxed": 5.7}, "range_in_decades": 0.3, "H's_rate_over_D's": 1.2}, "400 °C": {"prefactor_THz": 38.0, "log10_of_the_rate_per_second": {"r²SCAN": 7.5, "HSE06": 7.4, "DD-PBE0": 7.4, "HISS": 7.3, "HSE06, relaxed": 7.4}, "range_in_decades": 0.2, "H's_rate_over_D's": 1.2}}}, {"hop": "the proton moves to another O", "saddles_on_the_way": 2, "at_the_highest": "H turns on its O", "H_moves_Å": [3.08], "film's_change": {"furthest_move": "O by 0.63 Å", "move_over_0.5_Å": "2 O", "bonds_broken": "1 In–O", "bonds_made": "1 In–O"}, "saddle": {"its_unstable_mode_moves_most": "H", "hydrogen": [{"nearest_O_Å": 0.96, "next_O_Å": 2.12, "between_those_O_Å": 2.66, "nearest_O's_metals": "Ga at 1.88 Å (4 O), In at 2.23 Å (6 O)", "Bader_charge_e": 0.53}], "atoms_within_3.5_Å_of_the_moving_H_xyz": "H 0.00 0.00 0.00; O -0.18 0.82 -0.47; O 1.67 0.11 1.31; Ga -2.04 0.63 -0.71; In 1.42 -1.72 0.42; O -0.68 -2.33 0.56; In 0.80 2.13 1.04; O 2.02 -1.03 -1.59; O -2.58 0.61 1.03; O -2.37 -0.81 -1.77; O -0.73 2.28 2.46", "imaginary_wavenumber_cm⁻¹": 192}, "end": {"hydrogen_is": "a hydroxyl", "hydrogen": [{"nearest_O_Å": 0.977, "next_O_Å": 2.04, "between_those_O_Å": 2.6, "nearest_O's_metals": "Ga at 1.92 Å (4 O), In at 2.32 Å (6 O), In at 2.35 Å (6 O)", "Bader_charge_e": 0.58}]}, "end_over_the_start_eV": {"r²SCAN": 0.62, "HSE06": 0.65, "DD-PBE0": 0.65, "HISS": 0.69, "HSE06, relaxed": 0.65}, "barrier_eV": {"r²SCAN": 0.84, "HSE06": 0.92, "DD-PBE0": 0.92, "HISS": 1.0, "HSE06, relaxed": 0.91}, "barrier's_range_across_methods": {"eV": 0.16, "percent_of_their_mean": 17}, "zero-point_change_eV": -0.04, "rates": {"100 °C": {"prefactor_THz": 200.0, "log10_of_the_rate_per_second": {"r²SCAN": 2.9, "HSE06": 1.9, "DD-PBE0": 1.8, "HISS": 0.8, "HSE06, relaxed": 2.0}, "range_in_decades": 2.2, "H's_rate_over_D's": 1.0}, "250 °C": {"prefactor_THz": 220.0, "log10_of_the_rate_per_second": {"r²SCAN": 6.2, "HSE06": 5.5, "DD-PBE0": 5.5, "HISS": 4.7, "HSE06, relaxed": 5.6}, "range_in_decades": 1.5, "H's_rate_over_D's": 1.0}, "400 °C": {"prefactor_THz": 240.0, "log10_of_the_rate_per_second": {"r²SCAN": 8.1, "HSE06": 7.5, "DD-PBE0": 7.5, "HISS": 6.9, "HSE06, relaxed": 7.6}, "range_in_decades": 1.2, "H's_rate_over_D's": 1.0}}}, {"hop": "the proton moves to another O", "saddles_on_the_way": 2, "H_moves_Å": [3.24], "film's_change": {"furthest_move": "O by 0.49 Å", "bonds_broken": "1 In–O"}, "saddle": {"its_unstable_mode_moves_most": "H", "hydrogen": [{"nearest_O_Å": 1.239, "next_O_Å": 1.25, "between_those_O_Å": 2.4, "nearest_O's_metals": "In at 2.16 Å (6 O), In at 2.26 Å (6 O), In at 2.29 Å (6 O)", "Bader_charge_e": 0.6}], "atoms_within_3.5_Å_of_the_moving_H_xyz": "H 0.00 0.00 0.00; O -0.36 0.27 1.15; O 0.34 -0.84 -0.86; In 0.10 -1.93 0.94; O 0.78 1.67 -1.43; Ga 1.35 -0.02 -2.25; In -2.60 0.26 0.70; O -2.03 -1.79 0.13; O -2.22 0.67 -1.42; In 2.09 1.77 0.30; In -1.52 -1.31 -2.02; O 2.28 -1.46 1.41; In -0.37 2.04 2.40; O 0.42 3.20 0.74; O 3.23 0.31 -0.73; O -0.25 -0.02 -3.37; In -0.96 1.91 -2.76; O -2.32 2.35 1.16", "imaginary_wavenumber_cm⁻¹": 1188}, "end": {"hydrogen_is": "a hydroxyl", "hydrogen": [{"nearest_O_Å": 0.985, "next_O_Å": 1.93, "between_those_O_Å": 2.67, "nearest_O's_metals": "Ga at 1.97 Å (5 O), In at 2.16 Å (6 O), In at 2.31 Å (6 O)", "Bader_charge_e": 0.61}]}, "end_over_the_start_eV": {"r²SCAN": 0.58, "HSE06": 0.63, "DD-PBE0": 0.63, "HISS": 0.67, "HSE06, relaxed": 0.62}, "barrier_eV": {"r²SCAN": 0.87, "HSE06": 0.94, "DD-PBE0": 0.95, "HISS": 1.06, "HSE06, relaxed": 0.93}, "barrier's_range_across_methods": {"eV": 0.18, "percent_of_their_mean": 19}, "zero-point_change_eV": -0.13, "other_saddles_that_slow_it": [{"over_r²SCAN's_highest_eV": {"r²SCAN": -0.06, "HSE06": -0.12, "DD-PBE0": -0.12, "HISS": -0.22}, "imaginary_wavenumber_cm⁻¹": 392, "zero-point_change_eV": -0.03, "prefactor_THz": {"100 °C": 33.0, "250 °C": 35.0, "400 °C": 38.0}}], "rates": {"100 °C": {"prefactor_THz": 1200.0, "log10_of_the_rate_per_second": {"r²SCAN": 2.5, "HSE06": 2.1, "DD-PBE0": 2.0, "HISS": 0.8, "HSE06, relaxed": 2.2}, "range_in_decades": 1.7, "H's_rate_over_D's": 1.8}, "250 °C": {"prefactor_THz": 320.0, "log10_of_the_rate_per_second": {"r²SCAN": 5.6, "HSE06": 5.2, "DD-PBE0": 5.2, "HISS": 4.3, "HSE06, relaxed": 5.3}, "range_in_decades": 1.3, "H's_rate_over_D's": 1.7}, "400 °C": {"prefactor_THz": 170.0, "log10_of_the_rate_per_second": {"r²SCAN": 7.3, "HSE06": 7.0, "DD-PBE0": 7.0, "HISS": 6.3, "HSE06, relaxed": 7.0}, "range_in_decades": 1.0, "H's_rate_over_D's": 1.6}}, "notes": ["Its rates, and H's over D's (in r²SCAN), count the other saddle given too, while the barrier and the prefactor beside them are those of r²SCAN's highest alone. A height over it is from single points at both saddles, as the search left them, with spin tested only at a narrow gap. Relaxed HSE06 takes HSE06's."]}], "notes": ["It also shifts to and from a neighbouring place, over less than 0.2 eV and with too low a barrier back to count as a hop."]}, {"charge": "−1", "start": {"hydrogen_is": "H on metal", "hydrogen": [{"nearest_O_Å": 2.661, "its_metals": "Zn at 1.56 Å (3 O), In at 2.35 Å (6 O)", "Bader_charge_e": -0.42}]}, "search": "22 relaxations at neighbouring places, 17 NEBs and 22 saddles", "ionising": "It can give electrons to the conduction band, as it becomes a hydroxyl. In r²SCAN the lowest such way found has its top 0.95 eV over the start. That is only an upper bound, and has no rate, since the band lies well over its true edge at this k-point.", "hops": [{"hop": "H moves among the metals", "saddles_on_the_way": 2, "H_moves_Å": [4.38], "film's_change": {"furthest_move": "O by 0.84 Å", "move_over_0.5_Å": "6 O and 1 In", "bonds_broken": "1 In–O", "bonds_made": "1 In–O, 1 Ga–O and 3 Zn–O"}, "saddle": {"its_unstable_mode_moves_most": "H", "hydrogen": [{"nearest_O_Å": 2.446, "its_metals": "Ga at 1.66 Å (4 O), In at 2.31 Å (4 O)", "Bader_charge_e": -0.5}], "atoms_within_3.5_Å_of_the_moving_H_xyz": "H 0.00 0.00 0.00; Ga -0.46 0.55 1.49; In 2.09 -0.80 0.56; O -2.24 0.14 0.98; O 2.12 0.49 -1.21; O 1.59 0.87 1.71; O 1.16 -2.15 -0.68; In -2.39 -1.06 -0.71; Zn 0.76 2.07 -1.76; In 1.16 -0.98 -2.45; O -0.12 -0.59 2.91; O -1.23 -0.88 -2.56; O -0.80 2.42 1.63; In -2.54 2.12 0.11; O -0.87 3.10 -0.95; Ga -0.03 -3.40 0.12", "imaginary_wavenumber_cm⁻¹": 64}, "end": {"hydrogen_is": "H on metal", "hydrogen": [{"nearest_O_Å": 2.35, "its_metals": "In at 1.78 Å (5 O), In at 1.96 Å (5 O)", "Bader_charge_e": -0.4}]}, "end_over_the_start_eV": {"r²SCAN": 0.1, "HSE06": 0.01, "DD-PBE0": 0.02, "HISS": 0.07, "HSE06, relaxed": 0.02}, "barrier_eV": {"r²SCAN": 0.48, "HSE06": 0.53, "DD-PBE0": 0.55, "HISS": 0.8, "HSE06, relaxed": 0.55}, "barrier's_range_across_methods": {"eV": 0.32, "percent_of_their_mean": 55}, "zero-point_change_eV": -0.07, "other_saddles_that_slow_it": [{"over_r²SCAN's_highest_eV": {"r²SCAN": -0.03, "HSE06": -0.16, "DD-PBE0": -0.16, "HISS": -0.28}, "imaginary_wavenumber_cm⁻¹": 54, "zero-point_change_eV": -0.01, "prefactor_THz": {"100 °C": 2.2, "250 °C": 2.1, "400 °C": 2.1}}], "rates": {"100 °C": {"prefactor_THz": 21.0, "log10_of_the_rate_per_second": {"r²SCAN": 6.1, "HSE06": 6.1, "DD-PBE0": 5.8, "HISS": 2.6, "HSE06, relaxed": 5.9}, "range_in_decades": 3.6, "H's_rate_over_D's": 1.0}, "250 °C": {"prefactor_THz": 14.0, "log10_of_the_rate_per_second": {"r²SCAN": 7.9, "HSE06": 7.9, "DD-PBE0": 7.7, "HISS": 5.5, "HSE06, relaxed": 7.8}, "range_in_decades": 2.5, "H's_rate_over_D's": 1.0}, "400 °C": {"prefactor_THz": 12.0, "log10_of_the_rate_per_second": {"r²SCAN": 8.8, "HSE06": 8.9, "DD-PBE0": 8.8, "HISS": 7.1, "HSE06, relaxed": 8.8}, "range_in_decades": 1.8, "H's_rate_over_D's": 1.0}}, "notes": ["Its rates, and H's over D's (in r²SCAN), count the other saddle given too, while the barrier and the prefactor beside them are those of r²SCAN's highest alone. A height over it is from single points at both saddles, as the search left them, with spin tested only at a narrow gap. Relaxed HSE06 takes HSE06's."]}, {"hop": "H moves among the metals", "saddles_on_the_way": 2, "H_moves_Å": [3.3], "film's_change": {"furthest_move": "O by 1.79 Å", "move_over_0.5_Å": "1 O", "bonds_made": "1 Zn–O"}, "saddle": {"its_unstable_mode_moves_most": "H", "hydrogen": [{"nearest_O_Å": 2.3, "its_metals": "Ga at 1.70 Å (4 O), In at 2.30 Å (5 O)", "Bader_charge_e": -0.5}], "atoms_within_3.5_Å_of_the_moving_H_xyz": "H 0.00 0.00 0.00; Ga 0.42 -1.55 -0.56; In -1.72 0.65 -1.38; O -0.63 2.17 -0.44; O -0.70 -2.13 0.94; O 1.96 -0.57 -1.44; In 0.09 -0.85 2.35; O -1.01 -1.41 -1.90; O 1.94 -1.17 1.25; In 2.60 0.69 0.05; Ga 0.10 2.42 1.19; O 0.23 1.19 2.52; O 2.02 2.46 1.10; O -0.69 0.82 -3.25", "imaginary_wavenumber_cm⁻¹": 76}, "end": {"hydrogen_is": "H on metal", "hydrogen": [{"nearest_O_Å": 2.532, "its_metals": "In at 1.80 Å (5 O), Ga at 2.15 Å (4 O)", "Bader_charge_e": -0.43}]}, "end_over_the_start_eV": {"r²SCAN": 0.05, "HSE06": 0.01, "DD-PBE0": 0.01, "HISS": 0.03, "HSE06, relaxed": 0.02}, "barrier_eV": {"r²SCAN": 0.55, "HSE06": 0.55, "DD-PBE0": 0.56, "HISS": 0.72, "HSE06, relaxed": 0.55}, "barrier's_range_across_methods": {"eV": 0.18, "percent_of_their_mean": 30}, "zero-point_change_eV": -0.05, "other_saddles_that_slow_it": [{"over_r²SCAN's_highest_eV": {"r²SCAN": -0.07, "HSE06": -0.01, "DD-PBE0": -0.01, "HISS": 0.07}, "imaginary_wavenumber_cm⁻¹": 64, "zero-point_change_eV": -0.07, "prefactor_THz": {"100 °C": 21.0, "250 °C": 14.0, "400 °C": 12.0}}], "rates": {"100 °C": {"prefactor_THz": 24.0, "log10_of_the_rate_per_second": {"r²SCAN": 6.0, "HSE06": 5.7, "DD-PBE0": 5.5, "HISS": 2.5, "HSE06, relaxed": 5.7}, "range_in_decades": 3.4, "H's_rate_over_D's": 1.1}, "250 °C": {"prefactor_THz": 19.0, "log10_of_the_rate_per_second": {"r²SCAN": 7.9, "HSE06": 7.7, "DD-PBE0": 7.5, "HISS": 5.4, "HSE06, relaxed": 7.7}, "range_in_decades": 2.5, "H's_rate_over_D's": 1.1}, "400 °C": {"prefactor_THz": 17.0, "log10_of_the_rate_per_second": {"r²SCAN": 9.0, "HSE06": 8.8, "DD-PBE0": 8.7, "HISS": 7.1, "HSE06, relaxed": 8.8}, "range_in_decades": 1.9, "H's_rate_over_D's": 1.1}}, "notes": ["Its rates, and H's over D's (in r²SCAN), count the other saddle given too, while the barrier and the prefactor beside them are those of r²SCAN's highest alone. A height over it is from single points at both saddles, as the search left them, with spin tested only at a narrow gap. Relaxed HSE06 takes HSE06's."]}]}], "note_on_the_runs": "A run of rough relaxations has up to four, with the time of all and the steps of the longest.", "run_times": ["rough r²SCAN relaxations of a search, in our DFT code, 14 runs (175 atoms): 163 to 530 s each on 8 vCPUs (AMD EPYC).", "rough r²SCAN bands, with their saddles and descents, in our DFT code, 76 runs (175 atoms): 117 to 2,251 s each on 8 vCPUs (AMD EPYC).", "r²SCAN saddle search and single point, in our DFT code, 6 runs (175 atoms): 247 to 1,303 s each on 8 vCPUs (AMD EPYC).", "single points in HSE06, DD-PBE0, HISS, with the search for lower states, in our DFT code, 10 runs (175 atoms): 39 to 61 s each on one H200.", "HSE06 saddle search and single point, in our DFT code, 5 runs (175 atoms): 32 to 52 s each on one H200.", "r²SCAN relaxation and single point, in our DFT code, 5 runs (175 atoms): 251 to 314 s each on 8 vCPUs (AMD EPYC).", "HSE06 relaxation and single point, in our DFT code, 5 runs (175 atoms): 23 to 34 s each on one H200.", "the whole cell's rough r²SCAN force constants, by finite differences, in our DFT code, 7 runs (175 atoms): 180 to 228 s each on one H200.", "single points in r²SCAN, HSE06, DD-PBE0, HISS, with the search for lower states, in our DFT code, 5 runs (175 atoms): 42 to 63 s each on one H100.", "the whole cell's rough r²SCAN force constants, by finite differences, in our DFT code (175 atoms): 220 s on one H100."]}